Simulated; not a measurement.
{"formula": "ZrIr4Zn2Ge", "space_group": "P4/mmm", "property": "relaxed structure and formation energy", "method": {"name": "r²SCAN", "program": "our DFT code", "known_error": "On alloys and other crystals with few anions or none in our tests, it missed measured formation enthalpies by 0.05 eV per atom and volumes by 1.5% on average. Its competing phases and elements may have used any of our builds. Put on one zero, their energies agreed within 0.13 meV per atom in nine of ten, but about one magnetic run in fifty ended in another state."}, "notes": ["A learned potential took the relaxation's first steps, and DFT finished it. No distortion of lower symmetry was looked for, except any that an order of spins or orbitals brings, so the crystal may be unstable against one.", "The values with spin–orbit coupling rest on a further run, with no atom moved. All the others leave it out. In our tests on six compounds, our DFT code and VASP differed by 0.01 eV per atom on average in the coupling's effect on the formation energy.", "The hull is built from a list of measured and predicted phases of these elements, in the same method. Most of those were relaxed by a learned potential and then loosely by DFT, which in a few left the potential's cell as it was.", "In our tests the cohesive energies of 22 transition metals missed by 0.4 eV per atom on average, and a compound carries its elements' errors in proportion.", "The states at the Fermi level are averaged over about 0.1 eV.", "A label such as Zn1 counts that element's sites, in the structure's order.", "Our list of phases has no other structure of this formula, so none was compared."], "structure": {"cell": {"a": 4.19, "c": 6.676}, "sites": [["Zr", "1a", 0, 0, 0], ["Ir", "4i", 0, 0.5, 0.2705], ["Zn", "1b", 0, 0, 0.5], ["Zn", "1c", 0.5, 0.5, 0], ["Ge", "1d", 0.5, 0.5, 0.5]], "relaxed_in": "r²SCAN", "before_relaxation": {"source": "a calculated one from the Open Quantum Materials Database", "space_group": "P4/mmm", "cell": {"a": 4.232, "c": 6.725}, "sites": [["Zr", "1a", 0, 0, 0], ["Ir", "4i", 0, 0.5, 0.2702], ["Zn", "1b", 0, 0, 0.5], ["Zn", "1c", 0.5, 0.5, 0], ["Ge", "1d", 0.5, 0.5, 0.5]]}}, "values": {"formation_energy_eV_per_atom": -0.531, "energy_above_hull_meV_per_atom": 39, "cohesive_energy_eV_per_atom": 5.66, "band_gap_eV": 0.0, "states_at_fermi_level_per_eV_per_atom": 0.24, "unenhanced_sommerfeld_coefficient_mJ_per_K2_per_mol_of_atoms": 0.56, "density_g_per_cm3": 15.06, "volume_Å3_per_atom": 14.65, "magnetic_order": "none", "formation_energy_with_spin_orbit_eV_per_atom": -0.505, "band_gap_with_spin_orbit_eV": 0.0, "states_at_fermi_level_with_spin_orbit_per_eV_per_atom": 0.23, "dimensions_of_bonding": 3, "is_polar": false, "nearest_neighbours_Å": {"Ir–Ge": 2.6, "Ir–Zn": 2.6, "Zr–Ir": 2.77}, "neighbours": {"Zr": "8 Ir at 2.77 Å and 4 Zn at 2.96 Å", "Ir": "4 Zn (2 at 2.60 and 2 at 2.77 Å), 2 Ge at 2.60 Å, 2 Zr at 2.77 Å and 5 Ir (4 at 2.96 and 1 at 3.06 Å)", "Zn1": "8 Ir at 2.60 Å and 4 Ge at 2.96 Å", "Zn2": "8 Ir at 2.77 Å and 4 Zr at 2.96 Å", "Ge": "8 Ir at 2.60 Å and 4 Zn at 2.96 Å"}, "lowest_mixture_of_other_formulas": [{"formula": "Ir4Zn9", "space_group": "I4/mmm", "share_of_atoms": 0.361, "formation_energy_eV_per_atom": -0.305, "structure_is_from": "our own calculations"}, {"formula": "ZrIr3", "space_group": "Pm-3m", "share_of_atoms": 0.359, "formation_energy_eV_per_atom": -0.802, "structure_is_from": "the Materials Project"}, {"formula": "Zr4Ir7Ge6", "space_group": "Im-3m", "share_of_atoms": 0.149, "formation_energy_eV_per_atom": -0.84, "structure_is_by_analogy": true}, {"formula": "Ir4Ge5", "space_group": "P-4c2", "share_of_atoms": 0.13, "formation_energy_eV_per_atom": -0.355, "structure_is_from": "the Materials Project"}], "energy_above_that_mixture_meV_per_atom": 39}, "notes_on_the_results": {"notes": ["The formation energy is relative to ω-Zr (lower in r²SCAN than its usual form), fcc Ir, hcp Zn and diamond Ge.", "No lower state came from starting with parallel spins.", "Its electrons could fill whole bands, but these overlap the next by at least 1.38 eV."]}, "run_times": {"relaxation_and_ground_state": ["The learned potential PET-MAD, first guess at the structure, which DFT may not use (8 atoms): 14 s on 4 vCPUs (AMD EPYC).", "Our DFT code, r²SCAN single point, 5 runs (8 atoms): from 9 s (72 k-points, spin-polarised) to 21 s (720 k-points) on 4 vCPUs (AMD EPYC), summing to 70 s.", "Our DFT code, r²SCAN relaxation (8 atoms, 384 k-points, 4 steps): 20 s on 4 vCPUs (AMD EPYC).", "Our DFT code, r²SCAN relaxation (8 atoms, 720 k-points, 4 steps): 10 s on 16 vCPUs (AMD EPYC).", "Our DFT code, r²SCAN single point with band energies (8 atoms, 384 k-points, bands at 186 k-points): 20 s on 4 vCPUs (AMD EPYC).", "Our DFT code, r²SCAN single point with density of states (8 atoms, 245 k-points, 1,960-point k-mesh for the density of states): 15 s on 4 vCPUs (AMD EPYC).", "Our DFT code, r²SCAN+SOC single point with density of states (8 atoms, 245 k-points, 1,960-point k-mesh for the density of states): 22 s on 16 vCPUs (AMD EPYC).", "Together these used 18 vCPU-minutes."]}}